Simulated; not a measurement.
{"material": "Hf0.5Zr0.5O2 with Ce on 6.25% of the cation sites, as a (001) film at +1% biaxial strain", "series": ["Hf0.5Zr0.5O2 with 2 X on cation sites, in a cell of 32 formula units, as a (001) film at +1% strain: the element X changes", "Hf0.5Zr0.5O2 with 2 Ce on cation sites, in a cell of 32 formula units, as a (001) film: the strain changes", "Fluorite oxides with 2 Ce on cation sites, in a cell of 32 formula units, as a (001) film at +1% strain: the host changes"], "method": "Plane-wave PAW DFT in our DFT code, with static nuclei, in a neutral periodic cell of 32 formula units, Hf15Zr15Ce2O64. Structures were searched with the learned potential PET-MAD, which also proposed the steps, and relaxed on r²SCAN+rVV10's forces at the k-point (¼, ¼, ¼). Values in r²SCAN, PBEsol and LDA are each relaxed again in that functional, on its own lattice, and HSE06's are single points on the r²SCAN+rVV10 structures. Energies, gaps and charges are taken on four k-points that include Γ, after a search for lower electronic states, which also tries spin in the main method, and in the others if the gap is narrow. A gap is between the last filled and the first empty level there, a defect's included. The smooth cutoff is centred at 570 eV, or 510 eV in HSE06. The film is a bulk cell with no surfaces, whose plane is held at this strain from the same composition's stress-free polar phase (positive is tensile). It can stretch and shear out of that plane. The polar phase's long axis is a, its polar and spacer layers alternate along b, and its polar axis is c. Space groups are those of the pure oxides. The starting state was tested for a plateau by relaxing its atoms further, towards 0.001 eV/Å, and then its cell if they moved, and any fall of over 0.5 meV per formula unit was kept. The reversed states and any minimum on a route weren't tested so. The cations are in one fixed quasi-random arrangement. Coordinations are Hoppe's effective ones, with their weighted bond lengths. The dopants' and vacancies' sites aren't searched again in the reversed state, so it can differ in energy. Uniform reversal is a climbing elastic band on which the rows of anions along c are held in step, as is the ions' net shift along a and b. The atoms are otherwise free. A barrier is its top over the starting state. That top wasn't tested for a second unstable direction, so a lower way may lie beside it. The polarisation is half the charge that a reversal moves along c, by Berry phases. Those phases, and the images' and the reversed state's energies, are at (¼, ¼, ¼). The steepest slope is the field along c at which the band's own path would run downhill throughout. Nothing is relaxed in a field, so it only estimates the intrinsic coercive field. Real films switch by nuclei and moving walls, at lower fields. The free path holds no atoms, and its barrier depends on the cell's size. It was searched with PET-MAD, on which its way between the saddles rests. The other methods have only the saddle that is highest in the main one.", "known_errors": ["The checks against measurements give mean differences, for r²SCAN+rVV10 unless another method is named. Our marks were set beforehand. A value's is in brackets, and changes between compositions or stresses have to be within 50% of their size, with 80% going the right way.", "The polarisation by the tetragonal route, against spontaneous ones inferred from Y-doped HfO2 films: 12% off on 3 values (mark 20%). This met our marks.", "That polarisation, against √3 times the remanent one of (111) HfO2 films with Ce, Y or Zr: 2.1 times as large on 5 values (mark 20%); the changes are 46% off; 2 of 2 go the right way. This missed our marks. A remanent value counts only the part of a film that is polar and switches.", "The steepest slope of a uniform reversal's energy against its polarisation, on the route where it's least, against the coercive fields along c of (111) HfO2 films with Ce, Y or Zr: 7.7 times as large on 5 values (mark 50%). This missed our marks. Films switch by nuclei and moving walls.", "Barriers have no measured values. Other dopants weren't checked, nor the effects of vacancies or strain.", "VASP's r²SCAN+rVV10 differs by 4% on 22 barriers (of 74 meV per formula unit on average).", "In undoped crystals, on 24 barriers (of 106 meV per formula unit on average), the differences from the RPA are 5% for r²SCAN+rVV10, 7% for r²SCAN, 5% for PBEsol, 9% for LDA and 12% for HSE06.", "The free path is searched twice, the second time harder, and the lower sound one is kept. ", "Our DFT code warns that the Berry phases' mesh is coarse, but 2×2×4 k-points changed 15 polarisations by 0.3% at most.", "Another quasi-random arrangement of the dopants changed 48 uniform barriers by 11% on average, and 37 meV per formula unit at most."], "doubts": ["Some of these results are doubtful; see the notes after them."], "starting_state": {"r²SCAN+rVV10": {"a_b_c_A": [5.323, 5.117, 5.06], "angles_deg": [89.6, 90.1, 90.0], "volume_per_cation_site_A3": 34.46, "by_element": {"Ce": {"coordination": 6.7, "bond_A": 2.273, "bader_charge_e": 2.42}, "Hf": {"coordination": 6.7, "bond_A": 2.142, "bader_charge_e": 2.73}, "Zr": {"coordination": 6.7, "bond_A": 2.154, "bader_charge_e": 2.69}, "O": {"coordination": 3.4, "bond_A": 2.152, "bader_charge_e": -1.35}}, "mean_anion_shifts_from_fluorite_A": {"tetragonal_along_a": 0.361, "polar_along_c": 0.27, "antipolar_along_c": 0.271}, "mean_stress_in_the_plane_GPa": 4.4}, "gap_eV": {"r²SCAN+rVV10": 2.32, "HSE06": 3.92}}, "uniform_reversal": {"by the tetragonal structure": {"motion": "The threefold oxygens go back through their fluorite sites, and the same layers end polar.", "barrier_meV_per_formula_unit": {"r²SCAN+rVV10": 54.4, "r²SCAN": 53.4, "PBEsol": 51.9, "LDA": 50.8, "HSE06": 52.8}, "polarisation_uC_per_cm2": {"r²SCAN+rVV10": 47.9, "r²SCAN": 45.4, "PBEsol": 48.3, "LDA": 50.9}, "steepest_slope_as_a_field_there_and_back_MV_per_cm": {"r²SCAN+rVV10": [11.8, 11.7], "r²SCAN": [11.3, 11.2], "PBEsol": [11.2, 11.1], "LDA": [11.5, 11.3]}, "reversed_state's_energy_meV_per_formula_unit": {"r²SCAN+rVV10": 3.0, "r²SCAN": 2.9, "PBEsol": 2.8, "LDA": 2.8}, "r²SCAN+rVV10": {"tetragonal_minimum": "none, so the band may pass by other structures", "anions'_mean_travel_against_the_cations_A": 0.539, "effective_charge_of_an_anion_over_that_travel_e": -1.91, "images": {"charge_switched_uC_per_cm2": [0.0, 6.8, 13.5, 20.6, 28.6, 37.1, 48.7, 61.5, 68.8, 75.7, 82.5, 89.1, 95.7], "energy_meV_per_formula_unit": [0.0, 6.4, 21.6, 38.7, 50.1, 52.8, 52.1, 54.2, 51.1, 40.5, 24.3, 9.3, 3.0], "largest_force_left_eV_per_A": 0.03}}, "top": {"r²SCAN+rVV10": {"a_b_c_A": [5.323, 5.117, 5.07], "angles_deg": [90.4, 90.4, 90.0], "volume_per_cation_site_A3": 34.52, "by_element": {"Ce": {"coordination": 7.1, "bond_A": 2.285, "bader_charge_e": 2.42}, "Hf": {"coordination": 6.1, "bond_A": 2.127, "bader_charge_e": 2.73}, "Zr": {"coordination": 6.1, "bond_A": 2.14, "bader_charge_e": 2.69}, "O": {"coordination": 3.1, "bond_A": 2.141, "bader_charge_e": -1.35}}, "mean_anion_shifts_from_fluorite_A": {"tetragonal_along_a": 0.311, "polar_along_c": -0.07, "antipolar_along_c": -0.053}, "mean_stress_in_the_plane_GPa": 4.2}, "gap_eV": {"r²SCAN+rVV10": 2.65, "HSE06": 4.2}}}, "with the layers changing roles": {"motion": "The spacer layers turn polar as the polar ones turn into spacers. Halfway is the Pbcn structure, or the tetragonal one where the antipolar shift vanishes.", "barrier_meV_per_formula_unit": {"r²SCAN+rVV10": 53.2, "r²SCAN": 53.0, "PBEsol": 50.8, "HSE06": 50.6}, "polarisation_uC_per_cm2": {"r²SCAN+rVV10": 47.8, "r²SCAN": 45.3, "PBEsol": 48.3, "LDA": 50.8}, "reversed_state's_energy_meV_per_formula_unit": {"r²SCAN+rVV10": -0.2, "r²SCAN": -0.3, "PBEsol": -0.2, "LDA": -0.2}, "no_field": "In r²SCAN+rVV10, r²SCAN, PBEsol and LDA the band takes another way, or is too irregular for one.", "antipolar_shift_near_halfway_A": {"r²SCAN+rVV10": 0.2, "r²SCAN": 0.23, "PBEsol": 0.23, "LDA": 0.21}, "r²SCAN+rVV10": {"note": "A structure on the way lies below both polar states, so they're only metastable against it.", "anions'_mean_travel_against_the_cations_A": 0.539, "effective_charge_of_an_anion_over_that_travel_e": -1.91, "images": {"charge_switched_uC_per_cm2": [0.0, 4.7, 10.1, 16.2, 22.7, 29.5, 39.5, 43.9, 47.2, 46.2, 45.0, 42.9, 44.1, 45.5, 50.3, 46.1, 43.7, 62.0, 74.2, 83.1, 89.7, 95.6], "energy_meV_per_formula_unit": [0.0, 4.8, 17.0, 30.6, 38.6, 37.9, 17.1, -3.0, 5.8, 26.6, 39.9, 49.0, 53.1, 52.7, 51.9, 51.5, 51.9, 49.7, 38.0, 19.2, 5.1, -0.2], "largest_force_left_eV_per_A": 0.06}}, "top": {"r²SCAN+rVV10": {"a_b_c_A": [5.323, 5.117, 5.073], "angles_deg": [89.8, 92.0, 90.0], "volume_per_cation_site_A3": 34.53, "by_element": {"Ce": {"coordination": 7.1, "bond_A": 2.288, "bader_charge_e": 2.42}, "Hf": {"coordination": 6.1, "bond_A": 2.126, "bader_charge_e": 2.73}, "Zr": {"coordination": 6.1, "bond_A": 2.14, "bader_charge_e": 2.69}, "O": {"coordination": 3.1, "bond_A": 2.14, "bader_charge_e": -1.35}}, "mean_anion_shifts_from_fluorite_A": {"tetragonal_along_a": 0.309, "polar_along_c": 0.02, "antipolar_along_c": 0.053}, "mean_stress_in_the_plane_GPa": 3.9}, "gap_eV": {"r²SCAN+rVV10": 2.61, "HSE06": 4.15}}}, "across the cation planes": {"motion": "The threefold oxygens go on through a plane of cations, by the Pbcm structure. That moves charge the opposite way to the other two routes.", "barrier_meV_per_formula_unit": {"r²SCAN+rVV10": 150.3, "r²SCAN": 166.6, "PBEsol": 153.6, "LDA": 146.2, "HSE06": 186.5}, "polarisation_uC_per_cm2": {"r²SCAN+rVV10": 69.8, "r²SCAN": 71.7, "PBEsol": 69.7, "LDA": 69.0}, "steepest_slope_as_a_field_there_and_back_MV_per_cm": {"r²SCAN+rVV10": [14.9, 14.8], "r²SCAN": [15.9, 15.9], "PBEsol": [15.4, 15.4], "LDA": [15.2, 15.2]}, "reversed_state's_energy_meV_per_formula_unit": {"r²SCAN+rVV10": 0.1, "r²SCAN": 0.1, "PBEsol": 0.1, "LDA": 0.0}, "r²SCAN+rVV10": {"anions'_mean_travel_against_the_cations_A": 0.726, "effective_charge_of_an_anion_over_that_travel_e": -2.07, "images": {"charge_switched_uC_per_cm2": [0.0, 8.3, 19.4, 34.4, 51.7, 69.8, 88.3, 105.7, 120.4, 131.3, 139.6], "energy_meV_per_formula_unit": [0.0, 9.0, 38.4, 86.1, 131.9, 150.2, 130.7, 84.3, 37.5, 8.8, 0.1], "largest_force_left_eV_per_A": 0.04}}, "top": {"r²SCAN+rVV10": {"a_b_c_A": [5.323, 5.117, 4.91], "angles_deg": [89.8, 90.0, 90.0], "volume_per_cation_site_A3": 33.44, "by_element": {"Ce": {"coordination": 6.7, "bond_A": 2.28, "bader_charge_e": 2.4}, "Hf": {"coordination": 6.2, "bond_A": 2.129, "bader_charge_e": 2.72}, "Zr": {"coordination": 6.3, "bond_A": 2.146, "bader_charge_e": 2.68}, "O": {"coordination": 3.1, "bond_A": 2.132, "bader_charge_e": -1.34}}, "mean_anion_shifts_from_fluorite_A": {"tetragonal_along_a": 0.373, "polar_along_c": 0.614, "antipolar_along_c": 0.614}, "mean_stress_in_the_plane_GPa": 4.8}, "gap_eV": {"r²SCAN+rVV10": 2.24, "HSE06": 3.85}}}}, "easiest_uniform_route": {"r²SCAN+rVV10": "with the layers changing roles or by the tetragonal structure (within 2 meV)", "HSE06": "with the layers changing roles"}, "lowest_free_path_found": {"search": "PET-MAD relaxed 14 paths, towards 3 reversed states. The one that was kept, by its r²SCAN+rVV10 top, began as the route with the layers changing roles, taken as a moving front. It has 2 high summits in PET-MAD, of which r²SCAN+rVV10 refined 1.", "barrier_meV_per_formula_unit": {"r²SCAN+rVV10": 37.2, "r²SCAN": 27.1, "PBEsol": 31.9, "LDA": 40.6, "HSE06": 23.2}, "PET-MAD": {"deepest_well_on_the_way_under_both_polar_states_meV_per_formula_unit": 19}, "r²SCAN+rVV10": {"barrier_eV_per_cell": 1.19, "barrier_over_the_lowest_uniform_one": 0.7, "rows_of_oxygen_at_the_top": {"under a fifth of the way": 0, "on their way": 9, "over four fifths of the way": 7}}, "top": {"r²SCAN+rVV10": {"a_b_c_A": [5.323, 5.117, 5.12], "angles_deg": [89.4, 93.5, 90.0], "volume_per_cation_site_A3": 34.8, "by_element": {"Ce": {"coordination": 6.9, "bond_A": 2.28, "bader_charge_e": 2.41}, "Hf": {"coordination": 6.3, "bond_A": 2.115, "bader_charge_e": 2.73}, "Zr": {"coordination": 6.4, "bond_A": 2.137, "bader_charge_e": 2.69}, "O": {"coordination": 3.2, "bond_A": 2.134, "bader_charge_e": -1.35}}, "mean_anion_shifts_from_fluorite_A": {"tetragonal_along_a": 0.364, "polar_along_c": -0.138, "antipolar_along_c": 0.213}, "mean_stress_in_the_plane_GPa": 0.8}, "gap_eV": {"r²SCAN+rVV10": 2.21, "HSE06": 3.79}}}, "changes": {"from": "Hf0.5Zr0.5O2 with Ce on 6.25% of the cation sites, as a (001) film at 0% biaxial strain", "the barrier to uniform reversal by the tetragonal structure, in meV per formula unit": {"r²SCAN+rVV10": 1.3, "r²SCAN": -0.4, "PBEsol": 2.6, "LDA": 4.5, "HSE06": 2.0, "methods_agree_on_the_sign": "too close to tell"}, "the barrier to uniform reversal with the layers changing roles, in meV per formula unit": "Not compared, as the two cases' bands pass by different structures halfway.", "the barrier to uniform reversal across the cation planes, in meV per formula unit": {"r²SCAN+rVV10": 1.7, "r²SCAN": 4.5, "PBEsol": 1.2, "LDA": -2.1, "HSE06": 5.5, "methods_agree_on_the_sign": "no"}, "the barrier on the lowest free path found, in meV per formula unit": {"r²SCAN+rVV10": -1.6, "r²SCAN": -12.7, "PBEsol": -4.3, "LDA": 2.0, "HSE06": -19.5, "methods_agree_on_the_sign": "too close to tell", "note": "The two paths lead to different reversed states, by different routes, which the methods can rank differently."}, "the polarisation that reverses by the tetragonal structure, in μC/cm²": {"r²SCAN+rVV10": -3.4, "r²SCAN": -3.8, "PBEsol": -3.3, "LDA": -2.6, "methods_agree_on_the_sign": "yes"}, "the polarisation that reverses across the cation planes, in μC/cm²": {"r²SCAN+rVV10": 1.1, "r²SCAN": 1.5, "PBEsol": 0.9, "LDA": 0.2, "methods_agree_on_the_sign": "too close to tell"}}, "r²SCAN+rVV10_structure_at_the_top_with_the_layers_changing_roles": {"cell_A": [[10.646, 0.0, 0.0], [0.0, 10.235, 0.0], [-0.36, 0.032, 10.14]], "fractional_positions": {"Ce": "0.0007 0.0027 0.0179; 0.2506 0.4981 0.2667", "Hf": "0.0056 0.0077 0.5149; 0.9929 0.2571 0.7668; 0.0056 0.5073 0.5150; 0.9936 0.7538 0.2689; 0.2556 0.2425 0.5145; 0.2552 0.7473 0.5184; 0.4977 0.2541 0.2653; 0.4935 0.2571 0.7683; 0.5038 0.5044 0.0159; 0.5070 0.5099 0.5150; 0.4992 0.7579 0.2677; 0.7436 0.9927 0.7672; 0.7532 0.2477 0.0159; 0.7531 0.2441 0.5158; 0.7524 0.7433 0.0139", "Zr": "0.9950 0.2584 0.2732; 0.9995 0.5060 0.0142; 0.9957 0.7531 0.7630; 0.2516 0.9943 0.2699; 0.2463 0.9977 0.7668; 0.2522 0.2438 0.0124; 0.2451 0.4958 0.7681; 0.2539 0.7471 0.0154; 0.5050 0.0066 0.0149; 0.5066 0.0087 0.5159; 0.4940 0.7556 0.7697; 0.7474 0.9996 0.2668; 0.7455 0.4972 0.2681; 0.7433 0.4934 0.7671; 0.7548 0.7453 0.5142", "O": "0.1591 0.1246 0.1399; 0.0986 0.1257 0.3869; 0.1580 0.1231 0.6331; 0.1039 0.1321 0.8813; 0.0903 0.3750 0.1461; 0.1456 0.3736 0.4069; 0.0854 0.3853 0.6540; 0.1528 0.3800 0.9004; 0.1476 0.6268 0.1295; 0.1000 0.6314 0.3910; 0.1559 0.6264 0.6364; 0.0933 0.6237 0.8835; 0.1017 0.8730 0.1582; 0.1592 0.8822 0.4060; 0.0904 0.8813 0.6490; 0.1519 0.8749 0.8947; 0.4072 0.1208 0.1412; 0.3511 0.1297 0.3872; 0.4071 0.1263 0.6381; 0.3501 0.1274 0.8868; 0.3529 0.3640 0.1412; 0.4069 0.3749 0.3989; 0.3361 0.3665 0.6495; 0.4029 0.3790 0.8933; 0.4073 0.6261 0.1381; 0.3594 0.6361 0.3944; 0.4064 0.6229 0.6408; 0.3459 0.6273 0.8885; 0.3461 0.8670 0.1506; 0.4078 0.8805 0.3953; 0.3418 0.8699 0.6501; 0.4008 0.8762 0.8984; 0.6534 0.1290 0.1392; 0.6010 0.1285 0.3889; 0.6582 0.1236 0.6380; 0.5971 0.1283 0.8879; 0.5941 0.3810 0.1485; 0.6538 0.3775 0.3986; 0.5875 0.3796 0.6479; 0.6497 0.3772 0.8984; 0.6545 0.6271 0.1394; 0.6020 0.6274 0.3883; 0.6554 0.6238 0.6373; 0.5963 0.6276 0.8916; 0.5948 0.8812 0.1481; 0.6555 0.8773 0.3957; 0.5916 0.8799 0.6492; 0.6502 0.8772 0.8980; 0.8960 0.1344 0.1455; 0.8493 0.1246 0.3934; 0.9092 0.1272 0.6385; 0.8431 0.1243 0.8872; 0.8415 0.3781 0.1453; 0.9005 0.3771 0.3998; 0.8375 0.3678 0.6506; 0.9007 0.3683 0.8993; 0.9038 0.6310 0.1371; 0.8519 0.6272 0.3868; 0.9046 0.6244 0.6365; 0.8436 0.6170 0.8919; 0.8434 0.8721 0.1481; 0.9071 0.8753 0.3974; 0.8403 0.8732 0.6457; 0.8923 0.8631 0.8920"}}, "notes_on_the_results": {"doubts": ["In LDA the band with the layers changing roles settled on another way than in r²SCAN+rVV10, so its top (49.1 meV per formula unit) isn't counted as this route's barrier.", "In r²SCAN and PBEsol the band with the layers changing roles turns sharply at its highest image, which thus wasn't climbing when the band ended. So that barrier is only that image's height, and may be no saddle's.", "On the free path HSE06 has only a point at the r²SCAN+rVV10 top, and is much lower there. Its own top may lie elsewhere on that path and be higher."]}, "run_times": ["tighter r²SCAN+rVV10 relaxations of the phases in our DFT code, 5 runs (96 atoms): 66 to 118 s each on 8 vCPUs (AMD EPYC, Intel Xeon).", "one route's r²SCAN+rVV10 relaxations and elastic bands in our DFT code, with starts and steps from PET-MAD, 3 runs (96 atoms): 1,501 to 4,751 s each on 8 vCPUs (Intel Xeon).", "a search for paths with PET-MAD, and its r²SCAN+rVV10 saddles in our DFT code, 2 runs (96 atoms): 1,604 to 2,279 s each on 16 vCPUs (AMD EPYC).", "r²SCAN+rVV10 single points in our DFT code, with a search for lower electronic states and Bader charges (96 atoms): 2,376 s on 8 vCPUs (Intel Xeon).", "the phases, bands and saddle relaxed again in r²SCAN, in our DFT code, with steps from PET-MAD (96 atoms): 4,122 s on 8 vCPUs (Intel Xeon).", "tighter r²SCAN relaxations of the phases in our DFT code (96 atoms): 399 s on 8 vCPUs (Intel Xeon).", "r²SCAN single points in our DFT code, with a search for lower electronic states (96 atoms): 979 s on 8 vCPUs (AMD EPYC).", "the phases, bands and saddle relaxed again in PBEsol, in our DFT code, with steps from PET-MAD (96 atoms): 2,895 s on 8 vCPUs (Intel Xeon).", "tighter PBEsol relaxations of the phases in our DFT code (96 atoms): 158 s on 8 vCPUs (AMD EPYC).", "PBEsol single points in our DFT code, with a search for lower electronic states (96 atoms): 1,507 s on 8 vCPUs (Intel Xeon).", "the phases, bands and saddle relaxed again in LDA, in our DFT code, with steps from PET-MAD (96 atoms): 4,411 s on 8 vCPUs (Intel Xeon).", "tighter LDA relaxations of the phases in our DFT code (96 atoms): 170 s on 8 vCPUs (AMD EPYC).", "LDA single points in our DFT code, with a search for lower electronic states (96 atoms): 380 s on 8 vCPUs (AMD EPYC).", "HSE06 single points in our DFT code, with a search for lower electronic states (96 atoms): 2,931 s on 16 vCPUs (AMD EPYC).", "r²SCAN+rVV10 single points in our DFT code, with a search for lower electronic states and Berry phases (96 atoms): 3,347 s on 8 vCPUs (AMD EPYC).", "r²SCAN single points in our DFT code, with a search for lower electronic states and Berry phases (96 atoms): 8,887 s on 8 vCPUs (Intel Xeon).", "PBEsol single points in our DFT code, with a search for lower electronic states and Berry phases (96 atoms): 2,858 s on 8 vCPUs (Intel Xeon).", "LDA single points in our DFT code, with a search for lower electronic states and Berry phases (96 atoms): 2,208 s on 8 vCPUs (AMD EPYC)."]}